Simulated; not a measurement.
{"formula": "Li3CrO4", "space_group": "P2_12_12_1", "property": "band gap and magnetic moments under pressure", "method": {"name": "r²SCAN+U (U = 1 eV on Cr), from cells of slightly less and more volume with the shape and atoms relaxed, at 0 K", "program": "dft", "known_error": "In our tests of r²SCAN on nine mostly stiff crystals without moments, the gap's dE/d ln V was on average 1.0 eV from the measured one and its dE/dP 7 meV per GPa, though a soft crystal's error per GPa can be many times that, and those tests say nothing of a magnet's slopes."}, "notes": ["The remaining notes are on the crystal's structure and ground state.", "r²SCAN+U can choose the wrong magnetic order, or give one to a crystal that really has none.", "With a U, an order of the d orbitals can distort a crystal far more than it really does."], "caution": "Some of these results are doubtful; see the notes after them.", "structure": {"cell": {"a": 5.026, "b": 6.281, "c": 10.775}, "sites": [["Li", "4a", 0.1872, 0.2465, 0.4156], ["Li", "4a", 0.1926, 0.754, 0.4168], ["Li", "4a", 0.1973, 0.0034, 0.172], ["Cr", "4a", 0.1847, 0.4974, 0.6637], ["O", "4a", 0.1548, 0.9981, 0.8375], ["O", "4a", 0.1993, 0.2818, 0.0896], ["O", "4a", 0.2043, 0.4972, 0.3122], ["O", "4a", 0.2146, 0.7256, 0.0879]], "relaxed_in": "r²SCAN+U (U = 1 eV on Cr)", "starting_structure": "a calculated one from the Materials Cloud three-dimensional crystals database, as copied in the data set Massive Atomic Diversity"}, "values": {"gap_slope_with_pressure_meV_per_GPa": -1.4, "gap_slope_with_log_volume_eV": 0.09, "least_direct_gap_slope_with_log_volume_eV": 0.27, "log_moment_slope_with_log_volume": 0.11, "hydrostatic_bulk_modulus_GPa": 65.4}, "ground_state": {"method": "r²SCAN+U", "program": "dft", "energy_above_hull_meV_per_atom": 6, "band_gap_eV": 0.58, "magnetic_order": "ferromagnetic"}, "notes_on_the_results": {"notes": ["With 2% less and more volume (steps of 0.02 in ln V), and the shape and atoms relaxed, in the same magnetic order, the pressure changes by +1.35 and −1.26 GPa, which is a bulk modulus of 65.4 GPa. Each 1% of volume changes a by 0.54%, b by 0.21% and c by 0.25%.", "The r²SCAN+U gap changes by −2 meV when squeezed and by +2 meV when stretched, so dE/d ln V is 0.09 eV and dE/dP is −1.4 meV per GPa.", "The least direct gap changes by −6 meV when squeezed and by +5 meV when stretched, so its dE/d ln V is 0.27 eV and its dE/dP is −4.1 meV per GPa.", "The integral of the spin density's size, which is 0.16 μB per atom, changes by −0.23% when squeezed and by +0.23% when stretched, so d ln m/d ln V is 0.11. The net moment doesn't change.", "A slope of under 1 eV in the volume is within the method's error, so even its sign is unsure.", "The remaining notes are on the crystal's structure and ground state.", "The crystal's relaxation began in space group Pnma with 32 atoms in the primitive cell, and didn't keep that symmetry.", "The crystal lies 6 meV per atom above another structure of this formula, one from the Materials Project in space group Pmn2_1.", "In our tests on oxides of tetravalent or pentavalent Cr, so narrow a gap in r²SCAN with a U was typically a quarter of HSE06's. So it may be several times too narrow, though the only one that we could set against measurement was too wide."]}, "run_times": {"this_property": ["r²SCAN+U relaxation in a fixed cell, 8 runs (32 atoms, 120 k-points, spin-polarised): from 40 s (1 step) to 2.1 min (6 steps) on 16 vCPUs (AMD EPYC), summing to 10 min.", "r²SCAN+U single point with band energies, 3 runs (32 atoms, 120 k-points, spin-polarised): from 34 s (bands at 42 k-points) to 44 s (bands at 43 k-points) on 16 vCPUs (AMD EPYC), summing to 2.0 min.", "Together these used 3.3 vCPU-hours."]}}